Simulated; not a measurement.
{"formula": "AgZnGaS3", "space_group": "Cm", "property": "Seebeck coefficient against doping and temperature", "of": {"carriers": "electrons"}, "method": {"name": "Boltzmann equation at a constant relaxation time, on r²SCAN's bands with spin–orbit coupling", "program": "The DFT code and BoltzTraP2 26.3.1"}, "notes": ["BoltzTraP2 interpolated the bands from 391 k-points that symmetry leaves distinct, and misses further points near the edges by about 1 meV.", "Each mass is that of one parabolic band with as many electrons and the same conductivity or Seebeck coefficient.", "The values without an axis are for grains of all orientations side by side. In so low a symmetry the axes are the conductivity's principal ones, which are found anew at each doping and temperature.", "While one sign of carrier conducts, the coefficient depends on how the relaxation time changes with energy, and not on its length. The second set of values has scattering in proportion to the density of states, which in doped crystals missed measurements by more, nearly always falling short, and sometimes had the wrong sign.", "Doping only moves the Fermi level in the static crystal's bands, which is crude at 10²¹ per cm³. Phonon drag and polarons are left out, and whether the crystal can be so doped or so heated isn't calculated.", "The remaining notes are on the crystal's structure and ground state.", "r²SCAN puts Cu's and Ag's filled d levels too high, so such a compound's gap is typically 0.6 to 1.1 eV too narrow, and can close."], "caution": "Some of these results are doubtful; see the notes after them.", "structure": {"cell": {"a": 12.933, "b": 3.798, "c": 5.666, "beta": 115.86}, "sites": [["Ag", "2a", 0, 0, 0], ["Zn", "2a", 0.3326, 0, 0.3155], ["Ga", "2a", 0.6638, 0, 0.6643], ["S", "2a", 0.1777, 0, 0.4378], ["S", "2a", 0.4986, 0, 0.6981], ["S", "2a", 0.8182, 0, 0.0662]], "relaxed_in": "r²SCAN", "starting_structure": "a calculated one, made by putting other elements into a structure from the Materials Project or the Crystallography Open Database and relaxing it with the learned potential PET-OMat"}, "values": {"net_doping_per_cm3": [1e+18, 1e+19, 1e+20, 1e+21], "seebeck_coefficient_microvolt_per_K": {"300 K": [-285, -115, -32, null], "600 K": [-377, -190, -63, null], "900 K": [-434, -243, -97, null]}, "seebeck_coefficient_with_scattering_by_density_of_states_microvolt_per_K": {"300 K": [-233, -76, -9, null], "600 K": [-320, -138, -21, null], "900 K": [-372, -182, -36, null]}, "seebeck_coefficient_by_axis_microvolt_per_K": {"best conducting": {"300 K": [-286, -116, -34, null], "600 K": [-379, -193, -69, null], "900 K": [-440, -250, -109, null]}, "second": {"300 K": [-284, -115, -31, null], "600 K": [-376, -190, -62, null], "900 K": [-433, -242, -92, null]}, "third": {"300 K": [-283, -114, -28, null], "600 K": [-374, -187, -56, null], "900 K": [-428, -236, -82, null]}}, "conductivity_over_relaxation_time_1e18_per_ohm_m_s": {"300 K": [0.14, 1.3, 9.9, null], "600 K": [0.13, 1.2, 9.6, null], "900 K": [0.12, 1.1, 9.2, null]}, "conductivity_over_relaxation_time_by_axis_1e18_per_ohm_m_s": {"best conducting": {"300 K": [0.16, 1.5, 12, null], "600 K": [0.15, 1.5, 12, null], "900 K": [0.14, 1.4, 12, null]}, "second": {"300 K": [0.13, 1.3, 9.4, null], "600 K": [0.12, 1.2, 9.2, null], "900 K": [0.11, 1.1, 8.7, null]}, "third": {"300 K": [0.12, 1.1, 8.0, null], "600 K": [0.11, 1.1, 7.6, null], "900 K": [0.099, 0.95, 7.1, null]}}, "undoped_seebeck_coefficient_microvolt_per_K": {"900 K": -474}, "undoped_seebeck_coefficient_with_scattering_by_density_of_states_microvolt_per_K": {"900 K": -688}, "undoped_seebeck_coefficient_by_axis_microvolt_per_K": {"best conducting": {"900 K": -239}, "second": {"900 K": -669}, "third": {"900 K": -707}}, "undoped_conductivity_over_relaxation_time_1e18_per_ohm_m_s": {"900 K": 0.0031}, "undoped_conductivity_over_relaxation_time_by_axis_1e18_per_ohm_m_s": {"best conducting": {"900 K": 0.0044}, "second": {"900 K": 0.0026}, "third": {"900 K": 0.0023}}, "undoped_carriers_of_each_sign_per_cm3": {"900 K": 2.2e+16}, "fermi_level_above_the_conduction_band_bottom_eV": {"300 K": [-0.02, 0.08, 0.33, null], "600 K": [-0.09, 0.05, 0.32, null], "900 K": [-0.2, 0.0, 0.3, null]}, "conductivity_mass_in_electron_masses": {"300 K": [0.2, 0.22, 0.28, null], "600 K": [0.22, 0.23, 0.29, null], "900 K": [0.24, 0.25, 0.31, null]}, "seebeck_mass_in_electron_masses": {"300 K": [0.19, 0.2, 0.23, null], "600 K": [0.2, 0.2, 0.23, null], "900 K": [0.21, 0.21, 0.25, null]}, "highest_power_factor_over_relaxation_time_1e10_W_per_m_K2_s": {"300 K": 1.8, "600 K": 4.8, "900 K": 9.8}, "doping_at_that_power_factor_per_cm3": {"300 K": 8e+18, "600 K": 2e+19, "900 K": 3e+20}, "seebeck_coefficient_at_that_power_factor_microvolt_per_K": {"300 K": -132, "600 K": -135, "900 K": -73}, "with_a_coefficient_of_at_least_100_microvolt_per_K": {"highest_power_factor_over_relaxation_time_1e10_W_per_m_K2_s": {"900 K": 8.8}, "doping_at_that_power_factor_per_cm3": {"900 K": 5e+19}, "seebeck_coefficient_at_that_power_factor_microvolt_per_K": {"900 K": -129}}, "gap_of_these_bands_eV": 1.26}, "ground_state": {"method": "r²SCAN", "program": "dft", "energy_above_hull_meV_per_atom": 22, "magnetic_order": "none"}, "notes_on_the_results": {"notes": ["The bands have a gap of 1.26 eV, against a gap of 1.27 eV without spin–orbit coupling.", "Within 0.3 eV of their bottom, the conduction bands have minima at Γ (one valley).", "The undoped values hang on the gap, and the coefficient above all on the assumption that electrons and holes have the same relaxation time. At 900 K they hold only for a perfect crystal, since a real one's defects can outnumber so few carriers. At 300 and 600 K the gap is too wide for the sums to give them.", "A null Seebeck coefficient at one doping is where the Fermi level would lie over 0.5 eV beyond the gap, which wasn't calculated.", "The highest power factor is sought among the dopings of 10¹⁷ to 10²¹ per cm³ that give the coefficient the carriers' own sign, and leave the Fermi level within 0.5 eV of the gap. At 900 K it is still rising at one of those limits. At 900 K its coefficient is under 100 μV/K in size, so the carriers' own conduction of heat would leave a poor thermoelectric."], "on_the_method": {"known_error": "In our only tests with gaps over 1 eV in r²SCAN, on three oxides and TiCoSb, whose gaps reach 2.2 eV, it fell short of all 14 measured coefficients, typically by a third."}}, "run_times": {"this_property": ["r²SCAN+SOC single point with band energies, 3 runs (6 atoms, 64 k-points): from 14 s (bands at 94 k-points) to 35 s (bands at 154 k-points) on 16 vCPUs (AMD EPYC), summing to 72 s.", "r²SCAN+SOC single point with band energies (6 atoms, 64 k-points, bands at 5 k-points): 17 s on 4 vCPUs (AMD EPYC).", "BoltzTraP2, band interpolation and Boltzmann transport (6 atoms, 8 bands, 391 irreducible k-points): 28 s on 4 vCPUs (AMD EPYC).", "BoltzTraP2, band interpolation and search for valleys (6 atoms, 8 bands, 391 irreducible k-points): 21 s on 4 vCPUs (AMD EPYC).", "Together these used 24 vCPU-minutes."]}}